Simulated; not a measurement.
{"formula": "C5H8N12O5", "space_group": "P-1", "property": "effective masses", "method": {"name": "r²SCAN+rVV10 without spin–orbit coupling or phonons, as the bare bands' conductivity masses, averaged over each edge's carriers at 300 K", "program": "The DFT code and BoltzTraP2 26.3.1"}, "notes": ["A carrier's mass is the harmonic mean over directions.", "The distance to the next band is the least at one k-point, among the states within 0.1 eV of the edge.", "A density-of-states mass gives the effective density of states at 300 K, and can lie under the conductivity mass where a band isn't parabolic.", "Values are capped at 50 mₑ. A heavier mass is only rough, and the interpolation's noise can make it far too light.", "Coordinates of k are in the reciprocal axes of the conventional cell.", "The remaining notes are on the crystal's structure and ground state.", "In a crystal of molecules, the gap in r²SCAN+rVV10 was typically 35 to 45% narrower than by G₀W₀ in our tests."], "structure": {"cell": {"a": 6.99, "b": 7.415, "c": 12.469, "alpha": 76.47, "beta": 72.37, "gamma": 66.78}, "sites": [["C", "2i", 0.037, 0.4346, 0.3536], ["C", "2i", 0.1625, 0.6292, 0.7154], ["C", "2i", 0.2574, 0.7462, 0.7464], ["C", "2i", 0.4301, 0.4854, 0.1502], ["C", "2i", 0.4296, 0.695, 0.8], ["H", "2i", 0.054, 0.2555, 0.9795], ["H", "2i", 0.1626, 0.976, 0.3772], ["H", "2i", 0.1989, 0.7293, 0.3971], ["H", "2i", 0.2171, 0.2926, 0.0462], ["H", "2i", 0.2444, 0.0613, 0.0316], ["H", "2i", 0.314, 0.221, 0.919], ["H", "2i", 0.3611, 0.8183, 0.2927], ["H", "2i", 0.3732, 0.8039, 0.4266], ["O", "2i", 0.0783, 0.3941, 0.7003], ["O", "2i", 0.2823, 0.1437, 0.4744], ["O", "2i", 0.2811, 0.0221, 0.7543], ["O", "2i", 0.4275, 0.3478, 0.4872], ["O", "2i", 0.4417, 0.0812, 0.1612], ["N", "2i", 0.0111, 0.7171, 0.6529], ["N", "2i", 0.1742, 0.4647, 0.3967], ["N", "2i", 0.1732, 0.9388, 0.7215], ["N", "2i", 0.1981, 0.6781, 0.0602], ["N", "2i", 0.2099, 0.4384, 0.7463], ["N", "2i", 0.206, 0.2078, 0.9947], ["N", "2i", 0.2718, 0.8339, 0.3743], ["N", "2i", 0.2809, 0.7853, 0.0895], ["N", "2i", 0.2875, 0.4882, 0.0972], ["N", "2i", 0.2969, 0.3091, 0.4548], ["N", "2i", 0.4278, 0.6682, 0.1468], ["N", "2i", 0.445, 0.8672, 0.8037]], "relaxed_in": "r²SCAN+rVV10", "starting_structure": "a measured one from the Crystallography Open Database"}, "values": {"electron_mass_mₑ": 19, "electron_masses_by_direction_mₑ": {"at 13° from a": 9.3, "at 14° from the normal to the ac plane": 21, "normal to the ab plane": "over 50"}, "electron_density_of_states_mass_mₑ": 14, "effective_density_of_conduction_states_at_300_K_per_cm3": 1.4e+21, "conduction_bottom_at": "zone-boundary point k = (0, 0.5, 0)", "distance_to_the_next_conduction_band_eV": 0.0, "hole_mass_mₑ": "over 50", "hole_masses_by_direction_mₑ": {"at 3° from a": 22, "at 21° from the normal to the ac plane": "over 50", "at 14° from the normal to the ab plane": "over 50"}, "hole_density_of_states_mass_mₑ": 15, "effective_density_of_valence_states_at_300_K_per_cm3": 1.4e+21, "valence_top_at": "zone-boundary point k = (0.5, 0, 0)", "distance_to_the_next_valence_band_eV": 0.11}, "ground_state": {"method": "r²SCAN+rVV10", "program": "dft", "energy_above_hull_meV_per_atom": 467, "magnetic_order": "none"}, "notes_on_the_results": {"notes": ["Electrons, whose edge lies at the zone-boundary point k = (0, 0.5, 0): 9.29 mₑ at 13° from a, 20.9 at 14° from the normal to the ac plane and 400 normal to the ab plane, with a harmonic mean of 19.0. Their density-of-states mass, with all bands and valleys, is 14.3 mₑ. At the edge's own wavevector, the next band lies 0.01 eV higher. Among the states within 0.1 eV of the edge, that vertical distance falls to zero.", "Holes, whose edge lies at the zone-boundary point k = (0.5, 0, 0): 21.8 mₑ at 3° from a, 170 at 21° from the normal to the ac plane and 290 at 14° from the normal to the ab plane, with a harmonic mean of 54. Their density-of-states mass, with all bands and valleys, is 14.6 mₑ. At the edge's own wavevector, the next band lies 0.15 eV lower. Among the states within 0.1 eV of the edge, that vertical distance falls to about 0.11 eV.", "The remaining notes are on the crystal's structure and ground state.", "Its volume ends 6% smaller than in the measured structure from which it began. The calculation leaves out thermal and zero-point expansion."], "on_the_method": {"known_error": "We have no test on crystals of molecules or on bands as narrow as its electrons' and holes', whose masses depend strongly on the functional, and whose real carriers often hop as small polarons."}}, "run_times": {"this_property": ["r²SCAN+rVV10 single point with band energies, 5 runs (60 atoms, 18 k-points): from 9 s (bands at 1 k-point) to 71 s (bands at 320 k-points) on 16 vCPUs (Intel Xeon), summing to 3.6 min.", "BoltzTraP2, band interpolation and Boltzmann transport (60 atoms, 10 bands, 126 irreducible k-points): 4 s on 4 vCPUs (AMD EPYC).", "Together these used 58 vCPU-minutes."]}}